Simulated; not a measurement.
{"formula": "UO2(SO4)", "space_group": "P2_1/c", "property": "orbital make-up of the electronic states", "method": {"name": "r²SCAN, with Löwdin's projections of the states", "program": "our DFT code", "known_error": "In our tests on 61 crystals, our DFT code and VASP agreed within 0.05 eV on a centre and 1 point on a share nine times in ten, but another choice of orbitals often changes a share by 10 to 60% of itself, and typically moves a centre by 0.1 eV, or by 0.3 for an early metal's d and 0.7 for a metal's p."}, "notes": ["Our DFT code projects the states on free atoms' orbitals, made orthogonal by Löwdin's method, and our own script averages over energy, so counts and shares are approximate.", "A shell's centre is the mean energy of the middle 80% of its filled states, over all its element's atoms, and its marks are the means around their 10% and 90% points. Its count includes its share of the bonds, so a formally empty shell has one too.", "What a shell has below the lowest energy that is counted, as in the 2s bands of N, O and F, is left out, so its count can be short.", "Energies are from the valence-band top, and states are counted down to −12 eV. A shell may have gaps between its marks, so its centre is a mean and needn't be a level. Weight in a distant band can pull a mark far out, and the centre too.", "In reality the 5f states of U are much changed by spin–orbit coupling and by correlation, which are left out, so their figures are only a rough guide.", "The shares of the highest filled and the lowest empty state are means over any states that are degenerate with them. Those within 0.3 eV can differ, since a flatter band nearby can outweigh that state.", "The rest of the states lies in shells that aren't named, such as most elements' outer s, or in no orbital, as between the atoms. Most metals' empty p shells aren't projected on, so their neighbours' counts and shares take in part of that weight.", "The d shell of U is wide enough to take in part of the neighbours' states, so its weight in the filled states can be too high.", "The remaining notes are on the crystal's structure and ground state.", "Where empty 5f levels set the gap, that in r²SCAN can be far narrower than a hybrid functional's, and we haven't tested it against measurement.", "With spin–orbit coupling a gap in r²SCAN is usually too narrow, so it needn't be nearer the real one than the gap without."], "structure": {"cell": {"a": 6.776, "b": 5.829, "c": 12.9, "beta": 102.8}, "sites": [["U", "4e", 0.1818, 0.2562, 0.3377], ["S", "4e", 0.2823, 0.5423, 0.6038], ["O", "4e", 0.0981, 0.5252, 0.2719], ["O", "4e", 0.1116, 0.705, 0.5938], ["O", "4e", 0.2522, 0.509, 0.8993], ["O", "4e", 0.257, 0.1488, 0.1748], ["O", "4e", 0.2872, 0.0505, 0.9985], ["O", "4e", 0.4724, 0.6637, 0.6475]], "relaxed_in": "r²SCAN", "starting_structure": "a calculated one from the Materials Project"}, "values": {"filled_shells": {"U 6d": {"electrons_per_atom": 1.7, "centre_eV": -3.76, "lower_mark_eV": -7.6, "upper_mark_eV": -1.9}, "U 5f": {"electrons_per_atom": 2.6, "centre_eV": -1.82, "lower_mark_eV": -4.3, "upper_mark_eV": -0.5}, "S 3p": {"electrons_per_atom": 1.2, "centre_eV": -6.17, "lower_mark_eV": -6.8, "upper_mark_eV": -3.5}, "O 2p": {"electrons_per_atom": 4.6, "centre_eV": -2.67, "lower_mark_eV": -6.6, "upper_mark_eV": -0.4}}, "shares_within_0.3_eV_of_the_valence_band_top_percent": {"O 2p": 90, "U 5f": 7, "the rest": 3}, "shares_within_0.3_eV_of_the_conduction_band_bottom_percent": {"U 5f": 95, "O 2p": 3, "U 6d": 1, "the rest": 1}, "shares_of_the_highest_filled_state_percent": {"O 2p": 84, "U 5f": 11, "the rest": 4}, "shares_of_the_lowest_empty_state_percent": {"U 5f": 97, "O 2p": 1, "the rest": 1}}, "ground_state": {"method": "r²SCAN", "program": "our DFT code", "energy_above_hull_meV_per_atom": 0, "magnetic_order": "none"}, "run_times": {"this_property": ["Our DFT code, r²SCAN single point with density of states (32 atoms, 60 k-points, 450-point k-mesh for the density of states): 67 s on 16 vCPUs (AMD EPYC)."]}}